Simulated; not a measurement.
{"formula": "Pd4GeSi3", "space_group": "Pm", "property": "Bader charges", "method": {"name": "r²SCAN, with Bader's analysis of the density", "program": "our DFT code", "known_error": "In our tests on over 100 crystals, our DFT code's and VASP's mean charges of an element differed by 0.01 e in the median, and by about 0.3 e at most, in perchlorates, where our DFT code's match a calculation with all the electrons."}, "notes": ["Sites are numbered by element in the order of the structure's list, and are given only where an element's atoms differ by 0.05 e or more.", "A Bader charge is not an oxidation state: in a salt it's usually smaller, and in an alloy it also counts how the atoms share the space.", "Our own script averages the atoms' charges, and gives any maximum of the density on a bond between two like atoms of a non-metal or metalloid to those atoms.", "Electrons between the atoms, as in an electride, count as an atom's unless the density has a maximum there."], "values": {"mean_charges_e": {"Pd": -0.55, "Ge": 0.34, "Si": 0.62}, "charges_of_unlike_sites_e": {"Pd1": -0.55, "Pd2": -0.58, "Pd3": -0.49, "Pd4": -0.59, "Si1": 0.69, "Si2": 0.57, "Si3": 0.61}, "mean_basin_volumes_Å3": {"Pd": 16.9, "Ge": 14.7, "Si": 12.9}}, "structure": {"cell": {"a": 5.63, "b": 3.477, "c": 6.175, "beta": 90.06}, "sites": [["Pd", "1a", 0, 0, 0], ["Pd", "1a", 0.4939, 0, 0.8867], ["Pd", "1b", 0.0093, 0.5, 0.3717], ["Pd", "1b", 0.4959, 0.5, 0.4936], ["Ge", "1a", 0.8231, 0, 0.6137], ["Si", "1a", 0.3223, 0, 0.2614], ["Si", "1b", 0.1808, 0.5, 0.7642], ["Si", "1b", 0.6801, 0.5, 0.1167]], "relaxed_in": "r²SCAN", "starting_structure": "a calculated one from the Open Quantum Materials Database"}, "ground_state": {"method": "r²SCAN", "program": "our DFT code", "energy_above_hull_meV_per_atom": 30, "magnetic_order": "none"}, "run_times": {"this_property": ["Our DFT code, r²SCAN single point with Bader charges (8 atoms, 672 k-points): 19 s on 16 vCPUs (AMD EPYC)."]}}